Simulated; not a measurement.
{"formula": "Ca4Rh7Sb6", "space_group": "Im-3m", "property": "relaxed structure and formation energy", "method": {"name": "r²SCAN", "program": "dft", "known_error": "On compounds other than oxides and halides in our tests, it missed measured formation enthalpies by 0.06 eV per atom and volumes by 1.6% on average. Its competing phases and elements may have used any of our builds. Put on one zero, their energies agreed within 0.13 meV per atom in nine of ten, but about one magnetic run in fifty ended in another state."}, "notes": ["A learned potential took the relaxation's first steps, and DFT finished it. No distortion of lower symmetry was looked for, except any that an order of spins or orbitals brings, so the crystal may be unstable against one.", "The values with spin–orbit coupling rest on a further run, with no atom moved. All the others leave it out.", "The hull is built from a list of measured and predicted phases of these elements, in the same method. Most of those were relaxed by a learned potential and then loosely by DFT, which in a few left the potential's cell as it was.", "In our tests the cohesive energies of 22 transition metals missed by 0.4 eV per atom on average, and a compound carries its elements' errors in proportion.", "The states at the Fermi level are averaged over about 0.1 eV.", "A label such as Rh1 counts that element's sites, in the structure's order.", "The formation energy is relative to fcc Ca, fcc Rh and rhombohedral Sb.", "Our list of phases has no other structure of this formula, so none was compared."], "values": {"formation_energy_eV_per_atom": -0.829, "energy_above_hull_meV_per_atom": 0, "cohesive_energy_eV_per_atom": 4.46, "band_gap_eV": 0.0, "states_at_fermi_level_per_eV_per_atom": 0.38, "unenhanced_sommerfeld_coefficient_mJ_per_K2_per_mol_of_atoms": 0.91, "density_g_per_cm3": 8.0, "volume_Å3_per_atom": 19.67, "magnetic_order": "none", "formation_energy_with_spin_orbit_eV_per_atom": -0.825, "band_gap_with_spin_orbit_eV": 0.0, "states_at_fermi_level_with_spin_orbit_per_eV_per_atom": 0.39, "dimensions_of_bonding": 3, "is_polar": false, "nearest_neighbours_Å": {"Rh–Sb": 2.69, "Ca–Rh": 3.09}, "neighbours": {"Ca": "6 Rh at 3.09 Å and 6 Sb at 3.15 Å [distorted cuboctahedron]", "Rh1": "6 Sb at 2.80 Å [octahedron]", "Rh2": "4 Sb at 2.69 Å, 4 Ca at 3.09 Å and 4 Rh at 3.09 Å", "Sb": "5 Rh (4 at 2.69 and 1 at 2.80 Å), 1 Sb at 3.15 Å and 4 Ca at 3.15 Å"}, "lowest_mixture_of_other_formulas": [{"formula": "CaRhSb", "space_group": "Pnma", "share_of_atoms": 0.618, "formation_energy_eV_per_atom": -0.907, "structure_is_from": "OQMD"}, {"formula": "CaRh6Sb4", "space_group": "P-6m2", "share_of_atoms": 0.324, "formation_energy_eV_per_atom": -0.613, "structure_is_by_analogy": true}, {"formula": "RhSb", "space_group": "Pnma", "share_of_atoms": 0.059, "formation_energy_eV_per_atom": -0.524, "structure_is_from": "the Materials Project"}], "energy_above_that_mixture_meV_per_atom": -40}, "structure": {"cell": {"a": 8.745}, "sites": [["Ca", "8c", 0.25, 0.25, 0.25], ["Rh", "2a", 0, 0, 0], ["Rh", "12d", 0.25, 0, 0.5], ["Sb", "12e", 0.32, 0, 0]], "relaxed_in": "r²SCAN", "before_relaxation": {"source": "a calculated one from the Alexandria database", "space_group": "Im-3m", "cell": {"a": 8.798}, "sites": [["Ca", "8c", 0.25, 0.25, 0.25], ["Rh", "2a", 0, 0, 0], ["Rh", "12d", 0.25, 0, 0.5], ["Sb", "12e", 0.3188, 0, 0]]}}, "notes_on_the_results": {"notes": ["The relaxed crystal is itself among the listed phases, one from Alexandria.", "No lower state came from starting with parallel or opposed spins."]}, "run_times": {"relaxation_and_ground_state": ["The learned potential PET-MAD, first guess at the structure, which DFT may not use (17 atoms): 12 s on 4 vCPUs (AMD EPYC).", "r²SCAN single point, 8 runs (17 atoms): from 10 s (5×5×5 k-mesh, light settings) to 19 s (7×7×7 k-mesh) on 4 vCPUs (AMD EPYC), summing to 2.1 min.", "r²SCAN single point, 2 runs (34 atoms, spin-polarised, light settings): 15 s (54 k-points) and 35 s (64 k-points) on 16 vCPUs (AMD EPYC).", "r²SCAN relaxation (17 atoms, 5×5×5 k-mesh, 4 steps): 8 s on 16 vCPUs (AMD EPYC).", "r²SCAN single point with band energies (17 atoms, 6×6×6 k-mesh, bands at 47 k-points): 13 s on 16 vCPUs (AMD EPYC).", "r²SCAN single point with density of states (17 atoms, 4×4×4 k-mesh, 8×8×8 k-mesh for the density of states): 20 s on 4 vCPUs (AMD EPYC).", "r²SCAN+SOC single point with density of states (17 atoms, 4×4×4 k-mesh, 8×8×8 k-mesh for the density of states): 26 s on 16 vCPUs (AMD EPYC).", "Together these used 36 vCPU-minutes."]}}